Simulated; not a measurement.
{"formula": "Y5CuSe4", "space_group": "C2/m", "property": "optical response and colour of a metal", "method": {"name": "r²SCAN", "program": "dft", "known_error": "In our tests on 21 metals, its reflectance near 633 nm missed the measured one by 4 percentage points in the median, but by 19 to 28 in copper, TiN and AuAl₂, and in an earlier test by 38 in VN."}, "notes": ["The spectrum is that of independent particles, without local fields or spin–orbit coupling. The free electrons' damping isn't calculated, but taken as 0.1 eV. The transitions between bands are smeared by 0.1 eV, and their lifetimes, which would smooth peaks and dips, are left out.", "A reflectance is a flat surface's at normal incidence, and the colour is that of its mirror reflection in daylight. They and ε are means over polarisations. The film is free-standing and has that mean ε, and the sunlight is AM1.5G. The sphere is far smaller than the wavelength, and a value for a range is a mean over photon energy. The dip is the lowest clear local minimum from 390 to 750 nm, and its place is only rough.", "The lowest plasmon is taken as the first energy at which ε₁ rises through zero with an ε₂ under 2, or under 5 if that zero is sharp. The strongest peak of energy loss can lie far higher. Over 8 eV ε₁ often grazes zero, so the plasmon can be many eV wide, and another zero could have counted. Its energy hasn't been tested against measurement."], "values": {"unscreened_plasma_energy_of_free_electrons_eV": 2.15, "least_unscreened_plasma_energy_over_polarisations_eV": 1.87, "polarisation_of_plasmon_and_onset": "in the direction in which the crystal conducts best", "lowest_plasmon_eV": 12.17, "interband_onset_eV": null, "reflectance_percent": {"450 nm": 19, "550 nm": 36, "633 nm": 46, "650 nm": 47}, "permittivity_at_633_nm": {"ε1": -2.5, "ε2": 7.5}, "dip_in_reflectance": {"wavelength_nm": 400, "reflectance_percent": 18}, "interband_ε2": {"0.5 eV": 50, "0.75 eV": 39, "1 eV": 28, "1.25 eV": 18, "1.5 eV": 11, "2 eV": 7.0, "3 eV": 3.5, "5 eV": 6.0}, "plasmonic_quality_−ε1/ε2_at_633_nm": 0.34, "colour_CIELAB": {"L*": 67, "a*": 5, "b*": 25, "C*": 25}, "sunlight_absorbed_by_an_opaque_piece_percent": 52, "daylight_through_a_10_nm_film_percent": 58, "width_of_hyperbolic_range_eV": 0.0, "absorption_of_a_small_sphere_in_water_um2_per_um3": {"400 to 700 nm": 29, "700 to 1350 nm": 10}, "mean_interband_ε2_from_800_to_2500_nm": 28}, "structure": {"cell": {"a": 13.726, "b": 4, "c": 10.107, "beta": 120.14}, "sites": [["Y", "2a", 0, 0, 0], ["Y", "4i", 0.1907, 0, 0.7849], ["Y", "4i", 0.4068, 0, 0.5947], ["Cu", "2c", 0, 0, 0.5], ["Se", "4i", 0.1955, 0, 0.2993], ["Se", "4i", 0.3943, 0, 0.0892]], "relaxed_in": "r²SCAN", "starting_structure": "a calculated one from the Alexandria database"}, "ground_state": {"method": "r²SCAN", "program": "dft", "energy_above_hull_meV_per_atom": 18, "magnetic_order": "none"}, "notes_on_the_results": {"notes": ["The free electrons' plasma energy is 2.15 eV (2.5 along b, 2.1 at 5° from a and 1.9 nearly perpendicular to the ab plane). The plasmon is given for light polarised in the direction in which the crystal conducts best. That polarisation's ε₁ first rises through zero at 2.33 eV, but with an ε₂ of 4.5 that is too damped to count as a plasmon. With such a loss a zero counts only if its width is under a fifth of its energy, and this one's width is 1.64 eV. The lowest zero that is sharp, or has little loss, is the plasmon at 12.17 eV.", "Up to 8 eV, the mean ε₂ of the transitions between bands has a local peak of 7.9 at 6.4 eV. For light polarised in the direction in which the crystal conducts best, the ε₂ of the transitions between bands is already over 1 at 0.3 eV, the lowest energy that is looked at, so no onset is given. A clear window, in which it stays under 1 just above the plasmon, is looked for only where the plasmon lies under 5 eV.", "At 633 nm, depending on the polarisation, the reflectance runs from 45 to 48%, a contrast of 3 points.", "Between 0.5 and 5 eV, a small sphere of it in water absorbs with its most prominent peak at 2.28 eV, where its cross-section for each volume is 37 μm² per μm³ and ε is −0.84 + 4.5i for the polarisation that absorbs most. The sphere's plasmon needs ε₁ near −3.5 and a small ε₂.", "From 0.38 eV to 0.84 eV, ε₁ is negative for one polarisation and positive for another, and that is the widest of several such stretches. But to count as hyperbolic it has to be larger in size than ε₂ in both, and no such range is 0.05 eV wide. Within that stretch it comes nearest at 0.45 eV, where ε is −9.4 + 51i nearly perpendicular to the ab plane and 9.6 + 57i at 7° from a."]}, "run_times": {"this_property": ["r²SCAN single point with independent-particle optics (10 atoms, 288 k-points, 92 empty bands, k·p interpolation between the k-points): 30 min on 16 vCPUs (AMD EPYC)."]}}